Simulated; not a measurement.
{"formula": "Zr3FeN", "space_group": "Cmcm", "property": "altermagnetism and spin splitting", "method": {"name": "r²SCAN", "program": "dft", "known_error": "Its classing of a given order agreed with a second analysis for all 137 antiferromagnets in our tests, so it is as sure as the calculated order and structure."}, "notes": ["The remaining notes are on the crystal's structure and ground state.", "r²SCAN can give a metal moments that are too large, or that the real one lacks, and can choose the wrong order."], "values": {"is_altermagnet": false, "largest_spin_moment_within_a_sphere_μB": 2.08}, "structure": {"cell": {"a": 3.324, "b": 11.35, "c": 8.693}, "sites": [["Zr", "4c", 0, 0.0616, 0.25], ["Zr", "8f", 0, 0.3678, 0.0606], ["Fe", "4c", 0, 0.7427, 0.25], ["N", "4a", 0, 0, 0]], "relaxed_in": "r²SCAN", "starting_structure": "a calculated one, made by putting other elements into a structure from the Materials Project or the Crystallography Open Database and relaxing it with the learned potential PET-OMat"}, "ground_state": {"method": "r²SCAN", "program": "dft", "energy_above_hull_meV_per_atom": 47, "magnetic_order": "antiferromagnetic"}, "notes_on_the_results": {"notes": ["In the calculated order, spins are parallel out to 3.32 Å, and opposed in all of the Fe–Fe pairs at 4.66 Å and in none at 5.91 Å. The real crystal's pattern can be another.", "It isn't an altermagnet, since an inversion takes one spin's atoms to the other's, which makes the two spins' bands the same at every k-point. None of the orders that were searched is one."]}}